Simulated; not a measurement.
{"reaction": "BMe2(acac) → BMe2 + acac", "what": "Loss of acac from (acetylacetonato)dimethylborane as a radical, in the gas", "ligands": {"Me": "methyl", "acac": "acetylacetonato"}, "about": "Each species is calculated as one uncharged molecule in vacuum, in its lowest form found, whatever its form in a real solid, liquid or vapour. Molecules are chosen to fill series, and some have never been made.", "series": ["Loss of acac from MMe2(acac) as a radical, in the gas", "Loss of X from BMe2X as a radical, in the gas"], "method": {"program": "The DFT code, in Gaussian basis sets, with all electrons and scalar relativity (X2C).", "structures": "Shapes, conformers and spins were searched with the learned potential OrbMol-v2. The lowest few of each spin were then relaxed in PBE0-D3(BJ), which also gave the harmonic vibrations. That used x2c-TZVPPall on C and H, and the energies' basis on other atoms.", "energies": "Single points on those structures, each with a search for lower electronic states, in x2c-TZVPPall (quadruple zeta from K on) with added diffuse functions, and with no counterpoise correction. Open shells are unrestricted, and so is a singlet where that lowers it. Each species has the spin that is lowest in ωB97M-V, which is the main method. ωB97M(2) is a double hybrid.", "CCSD(T)": "On restricted Hartree–Fock orbitals, in x2c-TZVPPall, plus MP2's change on going to x2c-QZVPPall with added diffuse functions. Hf to Hg instead have cc-pwCVTZ-PP and cc-pwCVQZ-PP, with core potentials. The valence is correlated, with any shells just under it, and the rest is frozen. It isn't extrapolated to a complete basis.", "thermal_terms": "An ideal gas at 1 bar, of rigid rotors with PBE0-D3(BJ)'s unscaled harmonic vibrations. The entropy of modes under about 100 cm⁻¹ is damped by Grimme's formula. Only one conformer counts, so entropies and free energies of floppy molecules are rough. All the methods share these terms, and the spin–orbit shift.", "charges_and_bond_orders": "Intrinsic charges and spin populations come from the DFT code's own form of intrinsic atomic orbitals, and bond orders are Wiberg–Mayer indices in similar orbitals.", "spin_orbit_coupling": "Only degenerate radicals' first-order lowering is counted, from their PBE0 orbitals, or for a free atom from the DFT code's built-in PBE atom."}, "check_against_measurements": "This reaction counts as unchecked, as the check had too few cases like it. On 36 measured main-group bond enthalpies (nearly all to H, halogens or alkyls, and none of them to Ga or In), ωB97M-V is off by a mean of 10 kJ/mol (3.1%), and passes the marks that were set beforehand.", "check_of_the_search": "Of 139 random reactions that were searched again, with 2.5 times the effort and other random starts, 0 of 263 species and 2 of 32 saddles came out over 4 kJ/mol lower. The largest fall in a barrier was 41 kJ/mol (13%). The reaction enthalpies moved by a mean of 0.1 kJ/mol (0.04%). That leaves out 1 whose repeat hadn't ended.", "products_less_reactants": {"enthalpy_at_298_K_kJ_per_mol": {"ωB97M-V": 553.5, "PBE0-D3(BJ)": 536.1, "r²SCAN-D4": 524.7, "ωB97M(2)": 555.9, "CCSD(T)": 548.7}, "agreement": "The 5 values agree on its sign. They span 31 kJ/mol, or 6% of ωB97M-V's.", "its_parts_kJ_per_mol": {"ωB97M-V electronic energy": 573.1, "spin–orbit shift": 0.0, "PBE0-D3(BJ) zero-point energy": -25.9, "heating to 298 K": 6.3}, "PBE0-D3(BJ)_entropy_at_298_K_J_per_mol_K": 229, "ωB97M-V_Gibbs_energy_at_1_bar_kJ_per_mol": {"298 K": 485, "500 K": 439, "700 K": 393}, "D3(BJ)_dispersion's_part_of_PBE0's_value_kJ_per_mol": 13.6}, "the_broken_bond_in_PBE0-D3(BJ)": {"ligand": "acac", "binds": "by 2 of its 2 possible donor atoms", "distances_Å": {"B–O": [1.551, 1.551]}, "sum_of_those_bonds'_orders": 1.39, "ligand's_intrinsic_charge_e": -0.03, "ligand's_Bader_charge_e": -0.79, "electronic_energy_to_part_the_unrelaxed_fragments_kJ_per_mol": 618, "their_relaxation_afterwards_kJ_per_mol": {"the rest": -14, "the ligand": -50}}, "ceilings_on_the_rate": {"method": "A rough ceiling, as no path was searched: the equilibrium constant, times the rate at which the two products would rejoin if every collision of hard spheres 5 Å across did so, and at most kT/h. A barrier to rejoining, a change of spin or the need to line up makes the real rate lower, perhaps by powers of ten. It's the forward rate alone, in the high-pressure limit, so a small molecule at a reactor's pressure can be far slower, and a surface far faster. The rates aren't checked against measurements, and an error of 10 kJ/mol changes one 8-fold at 300 °C. The methods share their entropies, whose error can be tenfold too, and isn't in the spread.", "200 °C": {"log10_of_the_rate_per_s": {"ωB97M-V": -39.3, "PBE0-D3(BJ)": -37.3, "r²SCAN-D4": -36.1, "ωB97M(2)": -39.5, "CCSD(T)": -38.7}, "spread_across_methods_in_powers_of_ten": 3.4, "in_ωB97M-V": {"set_by": "the products' parting", "ΔH_kJ_per_mol": 554, "log10_of_the_prefactor_of_exp(−ΔH/RT)_per_s": 21.9}}, "300 °C": {"log10_of_the_rate_per_s": {"ωB97M-V": -28.6, "PBE0-D3(BJ)": -27.1, "r²SCAN-D4": -26.0, "ωB97M(2)": -28.9, "CCSD(T)": -28.2}, "spread_across_methods_in_powers_of_ten": 2.8, "in_ωB97M-V": {"set_by": "the products' parting", "ΔH_kJ_per_mol": 554, "log10_of_the_prefactor_of_exp(−ΔH/RT)_per_s": 21.8}}, "400 °C": {"log10_of_the_rate_per_s": {"ωB97M-V": -21.2, "PBE0-D3(BJ)": -19.8, "r²SCAN-D4": -19.0, "ωB97M(2)": -21.4, "CCSD(T)": -20.8}, "spread_across_methods_in_powers_of_ten": 2.4, "in_ωB97M-V": {"set_by": "the products' parting", "ΔH_kJ_per_mol": 553, "log10_of_the_prefactor_of_exp(−ΔH/RT)_per_s": 21.7}}}, "species": [{"species": "BMe2(acac)", "name": "(acetylacetonato)dimethylborane", "formula": "C7H13BO2", "spin": "singlet", "starts_relaxed": {"by the learned potential": 24, "by DFT, until clearly higher": 1}, "in_PBE0-D3(BJ)": {"bonds_to_the_centre": [{"ligand": "Me", "count": 1, "distances_Å": {"B–C": 1.59}, "bond_order": 0.97, "relaxed_force_constant_N_per_m": 350, "ligand's_intrinsic_charge_e": -0.18}, {"ligand": "Me", "count": 1, "distances_Å": {"B–C": 1.6}, "bond_order": 0.95, "relaxed_force_constant_N_per_m": 328, "ligand's_intrinsic_charge_e": -0.2}, {"ligand": "acac", "count": 1, "binds": "by 2 of its 2 possible donor atoms", "distances_Å": {"B–O": [1.551, 1.551]}, "sum_of_those_bonds'_orders": 1.39, "ligand's_intrinsic_charge_e": -0.03}], "angles_degrees": {"C–B–C": [118], "C–B–O": [108], "O–B–O": [106]}, "centre's_charge_e": {"intrinsic": 0.42, "Bader": 2.12}, "dipole_moment_D": 4.62, "highest_filled_level_eV": -6.75, "orbital_gap_eV": 4.92, "zero_point_energy_kJ_per_mol": 504.8, "entropy_at_298_K_J_per_mol_K": 435, "strongest_harmonic_infrared_bands_[cm⁻¹,km/mol]": [[1087, 185], [1147, 114], [1443, 192], [1593, 528], [1658, 422]], "atoms_Å": "B 0.000 0.000 0.000; C 0.337 -1.218 -0.964; H 1.403 -1.458 -0.935; H 0.089 -0.978 -2.001; H -0.212 -2.126 -0.695; C 0.735 1.394 -0.278; H 0.448 2.180 0.429; H 0.506 1.760 -1.283; H 1.821 1.280 -0.216; C 0.183 -0.265 3.787; C -0.373 0.009 2.434; O 0.313 -0.431 1.456; C -1.589 0.661 2.255; C -2.158 0.661 0.985; C -3.559 1.102 0.750; O -1.531 0.243 -0.041; H 0.378 -1.334 3.887; H 1.143 0.247 3.886; H -0.487 0.064 4.578; H -2.152 1.010 3.106; H -3.552 1.961 0.076; H -4.064 1.371 1.675; H -4.108 0.305 0.247"}}, {"species": "BMe2", "name": "dimethylboron", "formula": "C2H6B", "spin": "doublet", "⟨S²⟩_in_ωB97M-V": 0.751, "starts_relaxed": {"by the learned potential": 16, "by DFT, until clearly higher": 1}, "in_PBE0-D3(BJ)": {"bonds_to_the_centre": [{"ligand": "Me", "count": 2, "distances_Å": {"B–C": 1.544}, "bond_order": 1.09, "relaxed_force_constant_N_per_m": 382, "ligand's_intrinsic_charge_e": -0.12}], "angles_degrees": {"C–B–C": [129]}, "centre's_charge_e": {"intrinsic": 0.25, "Bader": 1.37}, "centre's_intrinsic_spin_population": 0.91, "dipole_moment_D": 1.06, "highest_filled_level_eV": -4.94, "orbital_gap_eV": 4.09, "zero_point_energy_kJ_per_mol": 193.3, "entropy_at_298_K_J_per_mol_K": 291, "strongest_harmonic_infrared_bands_[cm⁻¹,km/mol]": [[1009, 20], [1174, 29], [1328, 125], [1450, 16], [3056, 39]], "atoms_Å": "B 0.000 0.000 0.000; C -0.591 -1.391 -0.316; H -1.678 -1.278 -0.183; H -0.285 -2.186 0.365; H -0.435 -1.714 -1.353; C 0.295 1.178 -0.953; H -0.325 1.179 -1.859; H 1.333 1.023 -1.287; H 0.269 2.165 -0.491"}}, {"species": "acac", "name": "the neutral radical of the acetylacetonato ligand", "formula": "C5H7O2", "smiles": "CC(=O)C=C(C)[O]", "spin": "doublet", "⟨S²⟩_in_ωB97M-V": 0.77}], "run_times": ["search over shapes, conformers and spins, with the learned potential OrbMol-v2, 3 runs (9 to 23 atoms): 27 to 94 s each on 4 vCPUs (AMD EPYC).", "PBE0-D3(BJ) relaxations and vibrations, in the DFT code (23 atoms): 156 s on 8 vCPUs (AMD EPYC).", "single points in four functionals, with PBE0's charges and bond orders, in the DFT code (23 atoms): 115 s on 8 vCPUs (AMD EPYC).", "PBE0-D3(BJ) relaxations and vibrations, in the DFT code, 2 runs (9 to 14 atoms): 55 to 62 s each on 4 vCPUs (AMD EPYC).", "single points in four functionals, with PBE0's charges and bond orders, in the DFT code, 2 runs (9 to 14 atoms): 56 to 60 s each on 4 vCPUs (AMD EPYC).", "CCSD(T) in a triple-zeta basis, and MP2 in a quadruple-zeta one, in the DFT code (23 atoms): 443 s on 32 vCPUs (AMD EPYC).", "CCSD(T) in a triple-zeta basis, and MP2 in a quadruple-zeta one, in the DFT code (9 atoms): 32 s on 8 vCPUs (AMD EPYC).", "CCSD(T) in a triple-zeta basis, and MP2 in a quadruple-zeta one, in the DFT code (14 atoms): 330 s on 16 vCPUs (AMD EPYC).", "PBE0-D3(BJ) single points of the two unrelaxed fragments, in the DFT code (14 atoms): 11 s on 8 vCPUs (AMD EPYC)."]}